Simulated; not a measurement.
{"formula": "FeInF3", "space_group": "I4/mcm", "property": "relaxed structure and formation energy", "method": {"name": "r²SCAN+U (U = 2.5 eV on Fe)", "program": "dft", "known_error": "On oxides and halides with a U in our tests, it missed measured formation enthalpies by 0.03 eV per atom and volumes by 1% on average. Its competing phases and elements may have used one too. Put on one zero, their energies agreed within 0.13 meV per atom in nine of ten, but about one magnetic run in fifty ended in another state."}, "notes": ["The hull is built from a list of measured and predicted phases of these elements, in the same method. Most of those were relaxed by a learned potential and then loosely by DFT, which in a few left the potential's cell as it was.", "The energies of the metals with a U, and of O₂, F₂ and Cl₂, each have a shift that is fitted to measured formation enthalpies.", "In our tests on fluorides of Cr and Co, the method favoured the metal's higher valence by about 0.2 eV per metal atom, which bears on the energy above the hull.", "A label such as F1 counts that element's sites, in the structure's order.", "The formation energy is relative to Fe's fitted energy, tetragonal In and F₂'s fitted energy.", "In our tests on five chlorides and bromides, the gap in r²SCAN with a U was up to 1.5 eV too narrow. We have tested no fluoride, whose gap may be several eV too narrow.", "r²SCAN+U can choose the wrong magnetic order, or give one to a crystal that really has none.", "With a U, an order of the d orbitals can distort a crystal far more than it really does."], "caution": "Some of these results are doubtful; see the notes after them.", "structure": {"cell": {"a": 5.867, "c": 8.506}, "sites": [["Fe", "4d", 0, 0.5, 0], ["In", "4a", 0, 0, 0.25], ["F", "4b", 0, 0.5, 0.25], ["F", "8h", 0.2417, 0.7417, 0]], "relaxed_in": "r²SCAN+U (U = 2.5 eV on Fe)", "before_relaxation": {"source": "a calculated one from the Open Quantum Materials Database", "space_group": "Fmmm", "cell": {"a": 8.097, "b": 8.181, "c": 8.24}, "sites": [["Fe", "8e", 0.25, 0.25, 0], ["In", "8i", 0, 0, 0.2483], ["F", "8f", 0.25, 0.25, 0.25], ["F", "8g", 0.2304, 0, 0], ["F", "8h", 0, 0.268, 0]]}}, "values": {"formation_energy_eV_per_atom": -2.206, "energy_above_hull_meV_per_atom": 70, "band_gap_eV": 2.3, "gap_is_direct": false, "least_direct_gap_eV": 2.34, "density_g_per_cm3": 5.16, "volume_Å3_per_atom": 14.64, "magnetic_order": "antiferromagnetic", "kind_of_order_is_decided_in_this_method": true, "net_moment_μB_per_formula_unit": 0.0, "dimensions_of_bonding": 3, "is_polar": false, "nearest_neighbours_Å": {"Fe–F": 2.01, "In–F": 2.93}, "neighbours": {"Fe": "6 F (2 at 2.01, 2 at 2.13 and 2 at 2.14 Å) [FeF₆ octahedron]", "In": "12 F (4 at 2.93 and 8 at 2.97 Å) [InF₁₂ cuboctahedron]", "F1": "2 Fe at 2.13 Å (180° apart) and 4 In at 2.93 Å", "F2": "2 Fe at 2.01 and 2.14 Å (180° apart) and 4 In at 2.97 Å"}, "shortest_distances_of_other_pairs_Å": {"Fe–In": 3.62}, "lowest_mixture_of_other_formulas": [{"formula": "FeF2", "space_group": "P4_2/mnm", "share_of_atoms": 0.6, "formation_energy_eV_per_atom": -2.537, "structure_is_from": "the Materials Project"}, {"formula": "InF2", "space_group": "C2/c", "share_of_atoms": 0.3, "formation_energy_eV_per_atom": -2.512, "structure_is_from": "Alexandria"}, {"formula": "In", "share_of_atoms": 0.1}], "energy_above_that_mixture_meV_per_atom": 70}, "notes_on_the_results": {"notes": ["DFT reaches this structure both by itself and after a learned potential has taken the relaxation's first steps. No distortion of lower symmetry was looked for, except any that an order of spins or orbitals brings, so the crystal may be unstable against one.", "The crystal's relaxation began in space group Fmmm with 10 atoms in the primitive cell, and ended within 0.03 Å of the higher symmetry of space group I4/mcm.", "Through its 6 F, Fe shares faces with 8 In, and corners with 6 Fe (Fe–F–Fe 180°). Through its 12 F, In shares faces with 8 Fe and 6 In, and corners with 12 In.", "Another structure of this formula, one built by analogy with a form of TlFeF₃, in space group Cmmm, lies 5 meV per atom above the crystal, which counts as a tie, and has nearly the same volume.", "Occupations of the d shells' natural orbitals, out of 1 for each spin, with U = 2.5 eV on Fe: Fe, majority 1.00 × 3, 0.99 × 2 and minority 0.99, 0.10, 0.06, 0.03 × 2.", "The electrons with a U may settle in several states, and this is the lowest that a search found in this cell. The orbitals with a U have less symmetry than the starting structure, and the atoms were free to follow.", "The band gap is indirect, from the zone-boundary point k = (0, 0, 1) to the zone-boundary point k = (0.5, 0.5, 0). The least direct gap lies at the zone-boundary point k = (0.5, 0.5, 0). Here k is in the reciprocal axes of the conventional cell."]}, "run_times": {"relaxation_and_ground_state": ["The learned potential PET-OMat, first guess at the structure, which DFT may not use (10 atoms): 11 s on 4 vCPUs (AMD EPYC).", "r²SCAN+U single point, 26 runs: from 6 s (10 atoms, 4×4×4 k-mesh, light settings) to 34 s (10 atoms, 4×4×4 k-mesh, spin-polarised) on 4 vCPUs (AMD EPYC), summing to 6.8 min.", "r²SCAN+U search for the lowest filling of the orbitals, 4 runs (10 atoms, 16 k-points, spin-polarised, light settings): 20 s to 2.6 min each on 4 vCPUs (AMD EPYC), summing to 6.0 min.", "r²SCAN+U relaxation, 2 runs (10 atoms, 4×4×4 k-mesh, spin-polarised): 28 s (7 steps) and 55 s (11 steps) on 4 vCPUs (AMD EPYC).", "r²SCAN+U relaxation, 9 runs (10 atoms, spin-polarised): from 10 s (245 k-points, 2 steps) to 61 s (4×4×4 k-mesh, 22 steps) on 16 vCPUs (AMD EPYC), summing to 3.3 min.", "r²SCAN+U single point with band energies, 3 runs (10 atoms, 315 k-points, spin-polarised): from 17 s (bands at 67 k-points) to 21 s (bands at 60 k-points) on 16 vCPUs (AMD EPYC), summing to 57 s.", "Together these used 2.1 vCPU-hours."]}}